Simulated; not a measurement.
{"what": "Modifying a surface, as before an etch: OH replaced by F, on Ge(100)-(2×1), with one OH and one H on each dimer, and every OH on the same side of the row", "coverage": "2 exchanges in the cell, which is 1.6 per nm², or 1/4 for each (1×1) cell of the unreconstructed face", "series": "The coverage changes, through 1, 2, 3 and 4 in the cell.", "method": "Plane-wave PAW DFT in our DFT code, with a smooth cutoff centred on 570 eV, a Γ-centred 3×3 mesh, a dipole correction, and Gaussian smearing of 0.02 eV, extrapolated to zero. Slabs and gases were relaxed in r²SCAN+rVV10. RPBE, rev-vdW-DF2 and HSE06 are single points on the r²SCAN+rVV10 structures and lattice, and of those only rev-vdW-DF2 has dispersion. The cell keeps the untreated lattice, so a modified layer can be strained. Energies have no zero-point, thermal or spin–orbit terms, and none is a barrier. Each slab's energy had a search for lower electronic states, spin-polarised ones included (a lighter one in HSE06). Each gas is the lowest of a few shapes, in each functional's own lowest spin, which needn't be the measured ground state.", "starting_surface": "Ge₅₆H₂₄O₄, over 128.0 Å². The slab was cut from the bulk crystal, with 7 atomic layers and an H-capped back. The lowest 2 layers and their H are held. The best arrangements from annealing with the learned potential PET-MAD-S were at most 0.01 eV lower in DFT.", "search": "Basin hopping with short anneals, on the learned potentials PET-MAD-XS and PET-MAD-S (1.6), which have no spin, tried 5,250 structures, with the added atoms on the surface, in its bonds and beneath it. The lowest structures on like materials and with other added elements were also tried here, first on a learned potential. The structure shown was missed by this coverage's own search, and made from the lowest on a material with other elements of the same groups. The surface's own atoms could move, but none was added or lost beyond the exchange, which fixes only the net composition. A structure didn't count if a molecule had come off (but for a hydride that hydrogen bonds hold), if two like added atoms had bonded, if one lay among the held atoms, or if it stood over 6 Å above the starting top. Nor did one in which another OH had come apart, though that can be downhill by itself. DFT calculated 13 of them and relaxed 9, with PET-MAD-S choosing the optimiser's steps. The lowest in this cell needn't be the real surface's form, nor one that it can reach.", "known_errors": "This kind's check against measurements passed for structures, and missed for energies and levels. In r²SCAN+rVV10, 25 bond lengths of adatoms on metals, Si and Ge were off by a mean 1.3% (0.03 Å), and the commonest site was right in all 30 layers, though for I on Ni(100) the lowest structure was a rebuilt one, and not the measured overlayer. It overbound H, O, Cl and I on metals by a mean 12% of the bond to the free atom (0.41 eV in 14 cases, against a mark of 8%), and by 28% in the four with a halogen. On those 14, rev-vdW-DF2 erred by 12% and RPBE by 5%. They take the lowest calculated coverage, which can be below the measured one. In r²SCAN+rVV10, eight changes of a work function, ionisation energy or electron affinity were off by a mean 38% (0.51 eV, against a mark of 25%), and 11 of 12 measured signs were right. The largest error was 87% (2.6 eV), for O on diamond, where the search found a rebuilt layer that the real surface needn't have. No binding energy was checked on a semiconductor. Against nine measured enthalpies of reactions among main-group gases, the bare electronic energies were off by a mean 2% (0.16 eV) in r²SCAN+rVV10, 8% in RPBE, 5% in rev-vdW-DF2 and 2% in HSE06. Against four of tungsten's fluorides, which also lack spin–orbit coupling, r²SCAN+rVV10 overbound by a mean 7% (0.9 eV). Removal energies haven't been checked against measurements, and aren't etch rates. They can jump by several eV between coverages, with how well the hole heals. Of about 1,600 whose remaining atoms another calculation also reached, a fifth were over 10% lower with the rest in its lowest known form. RPBE's removal energies can be far below the others'. In one test each on Si, TiN and HfO₂, relaxing the slabs in RPBE at its own volume raised them by 1, 5 and 19% (up to 0.65 eV), which closed under a fifth of that difference. A second search, twice as hard and from another seed, ended over 0.05 eV a cell above or below the first in 3 of 78 plain overlayers, and in 33 of 76 rebuilt layers. Those 33 differed by a median 3% of the mean reaction energy (0.04 eV), and four by over 10%. On the same structures and one k-point, VASP differed from our DFT code by a mean 0.7% in both 173 reaction energies (0.01 eV) and 100 removal energies (0.03 eV).", "lowest_structure_in_r²SCAN+rVV10": "The added atoms lie on the surface, and break none of its back bonds.", "reaction_energies_eV (negative is downhill)": [{"reaction": "OH(surface) + HF(g) → F(surface) + H₂O(g)", "mean_from_the_starting_surface": {"r²SCAN+rVV10": -0.3, "RPBE": -0.36, "rev-vdW-DF2": -0.29, "HSE06": -0.3}, "methods_on_its_sign": "they agree", "mean_from_1_to_2_in_the_cell": {"r²SCAN+rVV10": -0.3, "RPBE": -0.39, "rev-vdW-DF2": -0.31, "HSE06": -0.32}}, {"reaction": "OH(surface) + 1/2 F₂(g) → F(surface) + 1/2 O₂(g) + 1/2 H₂(g)", "mean_from_the_starting_surface": {"r²SCAN+rVV10": -0.62, "RPBE": -0.7, "rev-vdW-DF2": -0.58, "HSE06": -0.59}, "methods_on_its_sign": "they agree"}], "taking_off_an_atom": {"about": "The energy to take one atom of the surface into the gas, alone or with ligands from within 5 Å. PET-MAD-S ranked up to 12 unlike atoms that have enough within that reach, mostly with only their own and the nearest others, and DFT relaxed what the easiest of those left behind. That had no further search, so each value is an upper bound on its reaction's energy in this cell. A lone atom was taken from a modified site. Bonds and moves are net changes, since a like atom can drop into the hole. Only these products were tried.", "from_this_surface": [{"leaves_as": "GeF(g)", "its_unpaired_electrons_in_r²SCAN+rVV10": 1, "energy_eV": {"r²SCAN+rVV10": 4.84, "RPBE": 3.62, "rev-vdW-DF2": 4.08, "HSE06": 4.7}, "methods_on_the_sign": "they agree", "bonds_cut": {"Ge–Ge": 3}, "its_ligands": "It had 1 of its 1 ligand already. For this product no atom was tried with its neighbours' ligands, which could cost less.", "atoms_tried": 2, "largest_move_of_the_rest_Å": 1.93}, {"leaves_as": "GeF₂(g)", "its_unpaired_electrons_in_r²SCAN+rVV10": 0, "energy_eV": {"r²SCAN+rVV10": 3.39, "RPBE": 2.11, "rev-vdW-DF2": 2.41, "HSE06": 3.15}, "methods_on_the_sign": "they agree", "bonds_cut": {"Ge–Ge": 3, "Ge–O": 1, "Ge–F": 2}, "net_bonds_gained_by_the_rest": {"Ge–O": 2}, "its_ligands": "It had none of its 2 ligands, and took 2 from other atoms.", "atoms_tried": 2, "largest_move_of_the_rest_Å": 2.27}], "from_the_starting_surface": [{"leaves_as": "GeH(g)", "its_unpaired_electrons_in_r²SCAN+rVV10": 1, "energy_eV": {"r²SCAN+rVV10": 5.63, "RPBE": 4.4, "rev-vdW-DF2": 4.88, "HSE06": 5.51}, "methods_on_the_sign": "they agree", "bonds_cut": {"Ge–Ge": 3}, "its_ligands": "It had 1 of its 1 ligand already. For this product no atom was tried with its neighbours' ligands, which could cost less.", "atoms_tried": 2, "largest_move_of_the_rest_Å": 1.67}]}, "the_modified_layer": {"about": "All in r²SCAN+rVV10, as means over each group. For the surface's own atoms, two numbers are the values before and after the modification. Bonds are judged by distance. A back bond joins two of the starting surface's atoms, other than H and terminal groups, and counts as broken once it's 25% longer or another atom has gone into it. ICOHP (more negative for a stronger covalent bond, and not a bond energy) and the bond order ICOBI come from our DFT code's own, still provisional projection, and compare only between bonds of the same elements. Bader's charges are left out where their basins are in doubt. Löwdin's depend on the projection, and show only trends.", "added_atoms": [{"atoms": "2 F, bonded to 1 Ge", "height_over_those_Å": 1.66, "Bader_charge_e": -0.72, "Löwdin_charge_e": -0.48, "F–Ge": {"length_Å": 1.759, "ICOHP_eV": -6.69, "ICOBI": 0.66}}], "lowest_and_highest_added_atom_over_the_starting_top_Å": [-0.5, -0.49], "mean_distance_to_the_nearest_like_added_atom_Å": {"F": 5.35}, "the_surface's_atoms": [{"atoms": "2 Ge, bonded to 1 F of the added atoms", "rise_Å": -0.04, "Bader_charge_e": [0.48, 0.66], "change_of_Löwdin_charge_e": 0.28, "back_bonds_an_atom": {"before": 3.0, "kept": 3.0}, "kept_back_bonds": {"to": "Ge", "length_Å": [2.468, 2.471], "ICOHP_eV": [-5.08, -5.12], "ICOBI": [0.865, 0.847]}}], "broken_back_bonds_in_the_cell": 0}, "levels_eV": {"about": "The edges are the highest filled and lowest empty levels on the mesh, from the vacuum over the top face. The whole slab's are often states of its untreated back, so the upper half's take only levels with a third or more of their weight above about the starting slab's middle, and can jump by 1 eV or more as a level crosses that share. They are a thin slab's, which may be surface states, and aren't the bulk's ionisation energy or electron affinity.", "edges": {"r²SCAN+rVV10": {"before": {"whole_slab": [-5.06, -3.68], "upper_half": [-5.06, -3.68]}, "after": {"whole_slab": [-5.53, -4.15], "upper_half": [-5.53, -4.15]}}, "HSE06": {"before": {"whole_slab": [-5.29, -3.54], "upper_half": [-5.29, -3.54]}, "after": {"whole_slab": [-5.76, -4.01], "upper_half": [-5.76, -4.01]}}}, "rise_of_the_vacuum_level_over_the_held_atoms'_potential": {"r²SCAN+rVV10": 0.48, "RPBE": 0.46, "rev-vdW-DF2": 0.46, "HSE06": 0.49}}, "other_structures": {"others_that_r²SCAN+rVV10_relaxed_to_within_0.01_to_0.2_eV_a_cell": 5, "some_with_other_sites_or_bonds (which needn't be the next lowest)": [{"r²SCAN+rVV10_energy_above_this_one_eV_a_cell": 0.47, "added_atoms": "1 F bonded to 1 Ge; 1 F bonded to 2 Ge. Broken bonds of the surface's own: 1."}]}, "structure": {"about": "Relaxed in r²SCAN+rVV10, in Cartesian Å, and without its 56 deepest atoms.", "cell": [[11.313, 0.0, 0.0], [0.0, 11.313, 0.0], [0.0, 0.0, 31.0]], "added": ["F 8.34 2.98 12.89", "F 2.99 2.72 12.88"], "others": ["H 5.63 5.17 13.52", "H 7.85 7.81 13.27", "O 8.49 8.44 12.91", "O 5.95 5.84 12.90", "H 5.50 0.14 12.75", "H 0.16 11.16 12.74", "H 11.17 5.80 12.74", "H 2.69 8.63 12.73", "Ge 0.53 10.77 11.31", "Ge 10.79 6.18 11.30", "Ge 5.15 0.49 11.30", "Ge 2.30 9.01 11.29", "Ge 9.00 7.95 11.27", "Ge 6.20 5.18 11.25", "Ge 3.39 2.26 11.22", "Ge 7.96 3.37 11.22", "Ge 9.98 9.83 10.04", "Ge 4.30 4.20 10.03", "Ge 1.33 7.15 10.03", "Ge 1.47 1.31 10.03", "Ge 7.00 1.45 10.02", "Ge 4.16 9.97 10.02", "Ge 9.87 4.33 10.02", "Ge 7.15 7.01 9.96"]}, "run_times": ["r²SCAN+rVV10 relaxation of the starting surface in our DFT code, with other functionals' single points (84 atoms): 791 s on 16 vCPUs (AMD EPYC).", "r²SCAN+rVV10 relaxations of a gas in our DFT code, with other functionals' single points, 8 runs (2 to 3 atoms): 29 to 1,851 s each on 8 vCPUs (AMD EPYC).", "r²SCAN+rVV10 relaxations with the treatment undone, in our DFT code (84 atoms): 999 s on 16 vCPUs (AMD EPYC 9755).", "r²SCAN+rVV10 relaxations of the surfaces that products leave behind, in our DFT code, with other functionals' single points (82 atoms): 9,849 s on 16 vCPUs (Intel Xeon).", "HSE06 single points in our DFT code, from r²SCAN+rVV10's states, 2 runs (82 to 84 atoms): 111 to 138 s each on one H100.", "basin hopping on the learned potentials PET-MAD-XS and PET-MAD-S (1.6), 2 runs (82 atoms): 677 to 1,146 s each on 16 vCPUs (AMD EPYC, Intel Xeon).", "r²SCAN+rVV10 relaxations of a coverage's candidates in our DFT code, with other functionals' single points, 2 runs (82 atoms): 1,746 to 6,682 s each on 16 vCPUs (AMD EPYC 9755, Intel Xeon).", "relaxations with a learned potential, and not DFT, 2 runs (82 atoms): 1 s each on one shared H100.", "r²SCAN+rVV10 relaxations of the surfaces that products leave behind, in our DFT code, with other functionals' single points (80 atoms): 8,267 s on 32 vCPUs (AMD EPYC 9755)."]}